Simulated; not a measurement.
{"formula": "NbPt9Al2", "space_group": "P4/mmm", "property": "electric field gradients and quadrupole couplings", "method": {"name": "r²SCAN", "program": "dft", "known_error": "These runs use's own PAW data, which differ from the ground state's."}, "notes": ["The gradients are for atoms at rest. Vzz is the tensor's principal value of largest size. A coupling is the size of eQVzz/h, for the isotope's tabulated quadrupole moment Q (Stone, IAEA, INDC(NDS)-0833, 2021). A site's number counts its element's sites in the structure's order.", "Spin–orbit coupling is left out, which can move the gradients at and beside Pt. In our tests it moved some heavy elements' by next to nothing, and Bi's in Bi₂Se₃ by over half."], "caution": "Some of these results are doubtful; see the notes after them.", "values": {"sites": {"Nb": {"Vzz_1e21_V_per_m2": 1.3, "asymmetry": 0.0, "isotope": "93Nb", "quadrupole_coupling_size_MHz": 10.1, "highest_NQR_line_MHz": 1.68}, "Pt1": {"Vzz_1e21_V_per_m2": -5.86, "asymmetry": 0.0, "Vzz_axis": "along c"}, "Pt2": {"Vzz_1e21_V_per_m2": -12.4, "asymmetry": 0.11, "Vzz_axis": "at right angles to c"}, "Pt3": {"Vzz_1e21_V_per_m2": -11.3, "asymmetry": 0.0, "Vzz_axis": "along c"}, "Pt4": {"Vzz_1e21_V_per_m2": -10.2, "asymmetry": 0.04, "Vzz_axis": "at right angles to c"}, "Al": {"Vzz_1e21_V_per_m2": 0.11, "asymmetry": 0.0, "isotope": "27Al", "quadrupole_coupling_size_MHz": 0.379, "highest_NQR_line_MHz": 0.114}}}, "structure": {"cell": {"a": 3.927, "c": 11.72}, "sites": [["Nb", "1a", 0, 0, 0], ["Pt", "1c", 0.5, 0.5, 0], ["Pt", "2e", 0, 0.5, 0.5], ["Pt", "2h", 0.5, 0.5, 0.3339], ["Pt", "4i", 0, 0.5, 0.167], ["Al", "2g", 0, 0, 0.3418]], "relaxed_in": "r²SCAN", "starting_structure": "a calculated one from the Alexandria database"}, "ground_state": {"method": "r²SCAN", "program": "dft", "energy_above_hull_meV_per_atom": 0, "magnetic_order": "none"}, "notes_on_the_results": {"notes": ["At Pt1, a coarser mesh of k-points changes the gradient by 5%.", "By Löwdin's projections in the DFT code, Pt2's d orbitals hold 9.00 electrons, and dxy + dx²−y² − (dxz + dyz)/2 − dz² is +0.04, with z along the axis of Vzz; Pt3's d orbitals hold 9.00 electrons, and dxy + dx²−y² − (dxz + dyz)/2 − dz² is +0.04, with z along the axis of Vzz; Pt4's d orbitals hold 8.95 electrons, and dxy + dx²−y² − (dxz + dyz)/2 − dz² is 0.00, with z along the axis of Vzz. These counts move charge from anions to cations, so they compare only between sites with like neighbours, and to about 0.03 electron. A positive imbalance makes Vzz more positive, but uneven p orbitals, which aren't counted, often outweigh it.", "The gradient at Pt1, Pt2, Pt3 and Pt4 is what is left of large parts that cancel.", "At Nb and Al, a coarser mesh of k-points may change the gradient by up to a quarter, or by 0.04 × 10²¹ V/m² where it is small.", "We haven't compared a gradient at Pt1, Pt2, Pt3 and Pt4 with measurement, so the known error doesn't cover it."]}, "run_times": {"this_property": ["r²SCAN single point with electric field gradients (12 atoms, 1,024 k-points): 59 s on 4 vCPUs (Intel Xeon).", "r²SCAN single point with electric field gradients on a coarser k-mesh as a check (12 atoms, 486 k-points): 32 s on 4 vCPUs (Intel Xeon).", "r²SCAN single point (12 atoms, 486 k-points): 29 s on 4 vCPUs (AMD EPYC).", "Together these used 8.0 vCPU-minutes."]}}